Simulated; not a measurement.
{"formula": "CaC2S2O6F6", "space_group": "R-3", "property": "lattice thermal conductivity", "of": {"temperature_K": 600}, "method": {"name": "the phonons' Boltzmann equation with three-phonon, four-phonon and isotope scattering, and wave-like tunnelling between branches, on forces from r²SCAN+rVV10", "program": "The DFT code, phono3py 4.13 and FourPhonon 1.3, with our own scripts for the force constants", "known_error": "In our tests near 300 K, some in PBEsol, crystals that were too anharmonic for this method or had imaginary modes came out at 0.3 to 4 times the measured value."}, "notes": ["The crystal is taken as perfectly ordered, and any mixing of its elements on one kind of site, as in a solid solution, would usually lower the conductivity, and greatly if their masses differ widely.", "Wavevectors q are in the reciprocal axes of the conventional cell.", "The remaining notes are on the crystal's structure and ground state.", "The gap in r²SCAN+rVV10 is typically 20 to 30% too narrow, by our tests."], "caution": "Some of these results are doubtful; see the notes after them.", "structure": {"cell": {"a": 5.236, "c": 31.18}, "sites": [["Ca", "3a", 0, 0, 0], ["C", "6c", 0, 0, 0.2182], ["S", "6c", 0, 0, 0.2773], ["O", "18f", 0.0536, 0.4098, 0.3778], ["F", "18f", 0.0325, 0.254, 0.204]], "relaxed_in": "r²SCAN+rVV10", "starting_structure": "a calculated one from the Materials Cloud three-dimensional crystals database, as copied in the data set Massive Atomic Diversity"}, "values": {"conductivity_W_per_m_K": null}, "ground_state": {"method": "r²SCAN+rVV10", "program": "dft", "energy_above_hull_meV_per_atom": 152, "magnetic_order": "none"}, "notes_on_the_results": {"notes": ["The conductivity isn't settled, since at 600 K the calculated widths of its phonons are on average 50.7% of their frequencies, counting none as over 100%, and we trust this perturbation theory only up to 8%. Without four-phonon scattering, whose calculated rates are unsure once they are so high, the mean width would be 13.2%. The fitted force constants give no imaginary phonon.", "Much of the heat would pass by tunnelling between modes, which this method overestimates in a crystal of weakly bound layers, chains or molecules. The solution itself came to 3.89 W/(m K), as a mean over directions. That and the figures below may be far off, and count as no values. In our tests, crystals that were too anharmonic mostly came out at 0.4 to 0.9 times their measured conductivities, but CuI at 4 times. The force constants were fitted to the forces in 82 randomly displaced supercells, with Born charges found by perturbation theory with r²SCAN.", "By direction, the solution came to 5.10 W/(m K) in the plane of a and b, and 1.45 along c. The lowest isn't settled, since much of it is tunnelling between modes, which this method overestimates across weakly bound layers or chains.", "The heat capacity is 2.40 MJ/(m³ K). In displacements as large as classical thermal motion's, the cubic forces are 20% of the harmonic ones. The strongest bonds set that figure, which says little of a loosely held atom. Over all the modes, most of which carry little heat, the phonons' widths are on average 50.7% of their frequencies, and would be 13.2% without four-phonon scattering. Four-phonon collisions make 69% of the scattering of those that carry the heat.", "Half of the heat is carried by phonons below 325 cm⁻¹, and nine tenths below 636, in a spectrum that reaches 1310 and whose widest gap runs from 768 to 1024. Half is carried by free paths of over 0.15 nm, in modes that hold 3.6% of the heat capacity. Half is carried by phonons that are faster than 1.4 km/s, and half by those that live longer than 0.16 ps. These medians follow whichever modes still carry the heat, so more scattering can raise them.", "By frequency, in steps of 200 cm⁻¹ from zero, the shares of the heat are 42, 21, 1, 30, 0 and 3%, with 3% above 1200. By branch, counted from the lowest at each wavevector, the first 6 carry 3, 5, 11, 0, 0 and 0%, and the other 45 together 80%.", "These are the 8 modes with the largest shares of the heat on this mesh of 441 wavevectors, each with its number of equivalent wavevectors, its frequency, speed and lifetime, and their joint share: branch 3 at q = (1/7, 0, 0), ×6, 24 cm⁻¹, 2.0 km/s, 0.39 ps, 3.0%; branch 36 at q = (1/7, 0, 2/3), ×6, 626 cm⁻¹, 2.7 km/s, 0.48 ps, 2.9%; branch 3 at q = (0, 1/7, 1/3), ×6, 26 cm⁻¹, 2.3 km/s, 0.26 ps, 2.4%; branch 36 at q = (0, 1/7, 2/3), ×6, 626 cm⁻¹, 2.7 km/s, 0.39 ps, 2.4%; branch 36 at q = (1/7, 0, 1/3), ×6, 618 cm⁻¹, 2.3 km/s, 0.50 ps, 2.2%; branch 36 at q = (1/7, 0, 1), ×6, 633 cm⁻¹, 2.2 km/s, 0.44 ps, 1.8%; branch 3 at q = (1/7, 0, 1/3), ×6, 29 cm⁻¹, 2.4 km/s, 0.17 ps, 1.8%; branch 36 at q = (0, 1/7, 1/3), ×6, 617 cm⁻¹, 2.2 km/s, 0.44 ps, 1.7%. The modes nearest Γ also stand for the longer waves that the mesh misses, so their shares, and those of the lowest frequencies, depend on the mesh. The four-phonon rates are sampled at random, so the lifetime and share of a mode that is scattered mostly that way can be far off.", "It would be 5% higher without four-phonon scattering, the same with one isotope of each element, and the same by relaxation times. Tunnelling between modes gives 99% of it, or 3.9 W/(m K), which is left out of the shares of the heat above. In grains of 100 nm, whose walls scatter every phonon, it is 3.89 W/(m K), or 100% as much. Of the heat in those grains, tunnelling aside, half is carried below 291 cm⁻¹ and nine tenths below 636, and the lowest three branches carry 19%. Tunnelling isn't calculated again for the mean values without four-phonon scattering, with one isotope of each element and in grains, but is held at 3.9 W/(m K).", "By the fitted force constants, the lowest optical mode at Γ is 40 cm⁻¹, with 53% of its kinetic energy on F and 32% on O; and the lowest mode of the waves that double the cell, at q = (1/2, 0, 1/2), is 16 cm⁻¹, moving the atoms mostly perpendicular to c, with 72% of its kinetic energy on F and 10% on C. Under 40 cm⁻¹ the fit can be off by tens of cm⁻¹, and can hide a weak instability.", "At 600 K its phonons are strongly damped. Heat then also shifts their frequencies, which is left out, and can change the value by a third or more. The widths and the four-phonon share may be too high, and the conductivity too low, since the crystal has stiff bonds, with phonons up to 1310 cm⁻¹, and where such bonds swing, as in a molecular ion, this method can overstate four-phonon scattering.", "In its harmonic spectrum, by frozen waves, a mode at Γ or on the zone's boundary is too soft, beside the calculation's noise, to be sure of its frequency or that it's real."]}, "run_times": {"this_property": ["Drawing of randomly displaced supercells: 1 s on 4 vCPUs (AMD EPYC).", "r²SCAN+rVV10 single point, 84 runs: from 7 s (85 atoms, 2 k-points) to 22 s (85 atoms, 3 k-points) on 16 vCPUs, summing to 19 min.", "r²SCAN+rVV10 single point, 2 runs (51 atoms, 3 k-points): 16 to 18 s each on 4 vCPUs (AMD EPYC).", "r²SCAN DFPT permittivity and Born charges with their ground state (17 atoms, 49 k-points, further k-points of its own for the field's response): 8 s on 16 vCPUs (AMD EPYC).", "phono3py and FourPhonon, phonon Boltzmann transport with three-phonon scattering and randomly sampled four-phonon processes, after a fit of force constants to given forces (17 atoms, 441 three-phonon q-points): 4.7 min on 16 vCPUs (AMD EPYC).", "Together these used 6.5 vCPU-hours."]}}